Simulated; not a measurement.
{"formula": "Ba3P2Se8", "space_group": "P2_1/c", "property": "point defect", "of": {"defect": "O on Se's site", "site": ["Se", "4e", 0.1248, 0.5472, 0.1537]}, "method": {"name": "r²SCAN+rVV10 supercell at one k-point, searched from several starting structures in PBEsol, corrected for its size, and set against HSE06's band edges", "program": "VASP 6.6.1, with our DFT code for the band edges and the permittivity, and pydefect 0.10.1 for the correction"}, "notes": ["O₂ is taken as no richer than at 1000 K and 1 bar, and all else is at 0 K.", "An electron that might trap itself beside it wasn't sought. Only the nearest neighbours are listed, so longer bonds may be left out.", "The remaining notes are on the crystal's structure and ground state.", "The gap in r²SCAN+rVV10 is typically 20 to 30% too narrow, by our tests."], "caution": "Some of these results are doubtful; see the notes after them.", "values": {"host_band_gap_eV": 2.04, "stable_charges": [0], "transition_levels": [], "formation_energy_with_fermi_level_at_valence_band_top_eV": {"0": 0.39}, "formation_energy_with_fermi_level_in_mid_gap_eV": 0.39, "growth_for_these_energies": {"favours_the_defect": "most", "chemical_potentials_from_elements_at_0_K_eV": {"O": -3.23, "Se": -0.14}, "in_equilibrium_with": ["the phases into which the crystal would decompose, in its place", "solid BaSe from the Materials Project", "solid BaSe₃ from the Materials Project", "solid Ba₂P₂Se₆ from the Materials Project", "solid Ba₃(PO₄)₂ from the Materials Project"]}}, "structure": {"cell": {"a": 18.019, "b": 6.888, "c": 12.241, "beta": 89.69}, "sites": [["Ba", "4e", 0.0783, 0.0083, 0.1478], ["Ba", "4e", 0.2545, 0.0682, 0.4719], ["Ba", "4e", 0.4231, 0.516, 0.3271], ["P", "4e", 0.1389, 0.5459, 0.3326], ["P", "4e", 0.3619, 0.0206, 0.1673], ["Se", "4e", 0.0695, 0.716, 0.8975], ["Se", "4e", 0.0908, 0.2309, 0.8927], ["Se", "4e", 0.1248, 0.5472, 0.1537], ["Se", "4e", 0.2486, 0.5856, 0.409], ["Se", "4e", 0.2513, 0.1429, 0.2005], ["Se", "4e", 0.3781, 0.7345, 0.0913], ["Se", "4e", 0.4199, 0.0098, 0.326], ["Se", "4e", 0.421, 0.2345, 0.0646]], "relaxed_in": "r²SCAN+rVV10", "starting_structure": "a calculated one from the Materials Project"}, "ground_state": {"method": "r²SCAN+rVV10", "program": "our DFT code", "energy_above_hull_meV_per_atom": 7, "magnetic_order": "none"}, "notes_on_the_results": {"notes": ["Charges from +2 to −2 were calculated, in a supercell of 104 atoms whose images lie 13.8 Å apart. There, at one mean-value k-point, away from Γ, VASP relaxed 20 defect structures with PBEsol, and then, with r²SCAN+rVV10, the best at each charge that the defect held. A relaxation stops, often at its first step in the second functional, once it is predicted to gain under 4 meV more in the first or 8 meV in the second, and that gain is counted. One that runs out of steps may have up to 50 meV left. The size correction (after Kumagai and Oba) uses a static permittivity of 11.2 to 13.6 by axis. Of three sites it is on the one that is lowest at a charge of 0, by 0.22 and 0.26 eV in PBEsol. Its other charges were started only there, and on another site its levels may differ. Of the eight sites that Se has, only three were calculated.", "Aligned by the mean electrostatic potential, HSE06's valence-band top lies 0.31 eV below r²SCAN+rVV10's, and its conduction-band bottom 0.25 eV above r²SCAN+rVV10's, whose gap is 1.48 eV with the supercell's settings. Unless it is said below, a deep level stays put while those edges move, so its depth changes by that edge's shift.", "The defect is neutral at every Fermi level, with no level in the gap.", "At a charge of 0, it has 1 P at 1.54 Å, where Se had 1 P at 2.21 Å, and lies 0.8 Å off the site.", "These energies put the crystal 7 meV per atom above its competing phases of other formulas, which is within the functional's error, so it is taken as level with them, which narrows the chemical potentials' range or fixes them.", "With the Fermi level at the valence-band top, the formation energy is 2.58 eV at a charge of +2, 2.78 eV at +1 and 6.53 eV at −2. By these runs those charges are never stable, and in a larger cell the defect may not keep them.", "The remaining notes are on the crystal's structure and ground state.", "Learned potentials relaxed some other structures of this formula and put them higher, and DFT didn't calculate them, so one may still be lower."], "on_the_method": {"known_error": "This sort of defect wasn't checked systematically, but donors' levels deeper than 0.1 eV were 0.4 eV from measured ones on average, and anion vacancies' 0.6 eV; formation energies were 0.5 eV off for Schottky and Frenkel pairs, nearly all in halides, and a like calculation of neutral oxygen vacancies was 0.8 eV off."}}, "run_times": {"this_property": ["Our DFT code, r²SCAN single point, 2 runs (52 atoms): 12 s (8 k-points) and 31 s (30 k-points) on 16 vCPUs (AMD EPYC).", "Our DFT code, r²SCAN single point with band energies, 3 runs (52 atoms): from 19 s (8 k-points, bands at 5 k-points) to 51 s (8 k-points, bands at 32 k-points) on 16 vCPUs (AMD EPYC), summing to 1.7 min.", "Our DFT code, HSE06 single point (52 atoms, 4 k-points): 7.3 min on 32 vCPUs (AMD EPYC).", "Our DFT code, r²SCAN DFPT Γ-point phonons, permittivity and Born charges with their ground state (52 atoms, 12 k-points, further k-points of its own for the field's response): 15 min on 16 vCPUs (AMD EPYC).", "pydefect, finite-size charge corrections, 16 runs: 2 to 4 s each on 4 vCPUs, summing to 41 s.", "Its runs, timed or not, include those on the perfect crystal, and any on an element, but not those behind its hull of competing phases."]}}